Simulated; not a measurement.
{"material": "amorphous Hf₅₀Ti₅₀ oxide", "family": "amorphous high-κ oxides", "design": {"base": "Ti", "second": "Hf", "second_percent": 50, "third": null, "third_percent": 0, "fourth": null, "fourth_percent": 0, "nitrogen": 0}, "nominal_atomic_percent": {"Hf": 16.67, "O": 66.67, "Ti": 16.67}, "method": "One cell of this glass, which learned potentials quenched from the melt and DFT then relaxed. One cell's values scatter about the glass's. Springs kept the hot anions from pairing. So fast a quench leaves more disorder than a real glass has, and the composition may really crystallise or unmix. VASP then calculated the cells in r²SCAN+rVV10 at one k-point, without spin. A cell counts as relaxed if no force is over 0.15 eV/Å. A learned potential proposes how the ions follow a strain or a field, and directions in which it slides are pinned. That can leave one cell's modulus a fifth too high. The moduli are Voigt's averages, an upper bound. Neighbours are counted within 1.32 times the cation's usual distance to its three nearest anions, and their means are over the cations. The mean bond length averages each kind of bond's median. The formation energy is from the elements' crystals and molecules, whose runs had their own cutoff and k-meshes, with no correction. The electrons' responses are plain r²SCAN's. The spectrum is of independent electrons on a finer mesh, with the empty bands raised by HSE06's shift. Tauc's line is fitted where α is 30,000 to 200,000 per cm, and no gap is given where it ends well below the cells' lowest transitions. The index is at 633 nm, from ε∞ in a finite field, with that spectrum's dispersion.", "check_against_measurements": {"summary": "Against measurements on dense films and bulk glasses of oxides and oxynitrides, this method's mean error, and its root-mean-square error in a change, were: density 1% low and 5% (45 cases); Young's modulus 18% low and 21% (29 cases); index 1% high and 3% (34 cases); dielectric constant κ 3% low and 37% (76 cases); Tauc gap 13% low and 23% (31 cases, and 1 with no value). Over amorphous materials of all sorts, they were 1% high and 2% for 50 bond lengths, and 1% high and 13% for 53 coordination numbers. No formation energy or thermal conductivity was compared.", "properties": {"density": {"bar": "met", "least_change_taken_as_resolved": "12%"}, "Young's modulus": {"bar": "missed, with an error in a change of 21% (23% among films), against a bar of 11% and 64% for predicting no change", "least_change_taken_as_resolved": "26%"}, "refractive index": {"bar": "missed, with an error in a change of 4.1% among films, against a bar of 3.5% and 19% for predicting no change", "least_change_taken_as_resolved": "7%"}, "dielectric constant κ": {"bar": "missed, with an error in a change of 37% (45% among films), against a bar of 15% and 90% for predicting no change", "least_change_taken_as_resolved": "57%"}, "Tauc gap": {"bar": "missed, with an error in a change of 23%, against a bar of 9% and 39% for predicting no change", "least_change_taken_as_resolved": "26%"}, "mean bond length": {"bar": "missed, with an error in a change of 2.7% among films, against a bar of 2% and 22% for predicting no change", "least_change_taken_as_resolved": "4%"}, "mean coordination number": {"bar": "missed, with an error in a change of 13% (15% among films), against a bar of 10% and 69% for predicting no change", "least_change_taken_as_resolved": "17%"}}}, "atoms_in_the_cell": {"Hf": 17, "O": 68, "Ti": 17}, "density_g_per_cm3": 6.927, "youngs_modulus_gpa": 145.687, "mean_coordination": 6.206, "mean_bond_length_angstrom": 2.032, "formation_energy_ev_per_atom": -3.518, "static_dielectric_constant": 24.272, "refractive_index": 2.268, "tauc_gap_ev": 4.209, "bulk_modulus_gpa": 120.968, "shear_modulus_gpa": 56.065, "electronic_dielectric_constant": 4.91, "hse06_gap_between_levels_at_gamma_ev": 4.297, "failures": [], "structure_from_the_learned_potential": {"cubic_cell_side_angstrom": 10.578, "positions_angstrom": {"Hf": [[8.652, 4.593, 4.448], [1.626, 1.894, 4.68], [3.715, 7.363, 6.621], [3.238, 5.266, 9.459], [7.521, 9.293, 0.524], [6.74, 1.239, 8.131], [1.702, 0.168, 7.469], [4.137, 1.019, 10.506], [7.815, 8.001, 3.671], [5.491, 3.087, 3.981], [5.736, 4.796, 6.865], [5.125, 10.313, 5.783], [6.545, 7.77, 8.37], [0.347, 4.606, 2.156], [0.915, 10.227, 0.233], [10.36, 9.84, 3.188], [7.583, 6.115, 1.014]], "O": [[1.37, 5.674, 0.181], [1.4, 9.05, 1.833], [1.792, 0.171, 3.648], [4.981, 0.717, 7.554], [9.288, 4.783, 6.519], [9.05, 8.551, 2.194], [9.412, 5.347, 0.69], [5.359, 0.978, 4.117], [4.974, 2.986, 5.97], [4.73, 2.113, 1.617], [8.953, 9.494, 4.705], [1.549, 4.127, 8.833], [3.208, 9.756, 10.405], [1.205, 2.749, 2.866], [7.622, 0.118, 2.212], [9.439, 9.738, 10.223], [9.602, 3.546, 8.915], [5.424, 8.6, 6.898], [4.976, 4.798, 3.027], [8.108, 2.179, 0.462], [4.087, 9.718, 2.408], [7.208, 10.025, 9.058], [0.949, 8.501, 4.255], [2.517, 8.899, 7.528], [0.743, 0.938, 9.203], [0.292, 7.171, 6.467], [7.837, 7.457, 10.112], [5.529, 8.302, 9.996], [6.218, 9.185, 4.156], [0.112, 4.97, 4.24], [6.775, 4.342, 5.071], [3.282, 7.388, 2.623], [3.511, 6.933, 0.196], [0.379, 0.798, 6.058], [9.703, 1.102, 3.84], [6.994, 2.652, 2.666], [3.439, 2.657, 3.813], [8.393, 8.381, 7.516], [4.713, 5.956, 5.484], [3.202, 3.559, 0.108], [3.081, 0.8, 6.003], [5.668, 10.336, 0.742], [2.485, 4.807, 2.495], [5.775, 2.029, 9.789], [7.895, 5.967, 2.988], [7.111, 3.239, 7.686], [7.291, 6.071, 7.471], [8.788, 6.77, 5.068], [7.101, 0.453, 6.119], [8.884, 1.08, 7.698], [3.675, 8.882, 5.068], [2.393, 6.379, 5.046], [6.415, 4.645, 0.416], [2.097, 3.096, 6.279], [6.561, 7.937, 1.823], [2.989, 1.572, 8.696], [0.625, 6.638, 2.501], [10.261, 0.581, 1.535], [2.27, 1.374, 0.795], [8.83, 2.593, 5.485], [9.264, 3.528, 2.754], [2.37, 6.45, 7.991], [1.092, 8.204, 10.089], [10.13, 6.407, 8.649], [4.885, 6.404, 8.149], [0.16, 9.379, 7.845], [4.238, 4.007, 8.122], [0.427, 3.325, 0.487]], "Ti": [[2.892, 2.951, 2.056], [9.099, 9.913, 8.462], [10.44, 4.92, 9.732], [8.958, 0.698, 5.538], [3.575, 2.526, 7.084], [0.66, 6.717, 4.705], [8.885, 3.186, 7.312], [8.801, 1.802, 2.111], [1.749, 7.218, 1.158], [5.818, 10.42, 2.794], [1.571, 2.609, 9.872], [4.366, 8.58, 0.704], [9.08, 6.658, 6.948], [6.435, 2.88, 0.808], [1.047, 7.7, 8.28], [2.689, 9.137, 3.56], [3.641, 5.832, 3.6]]}}, "structure_relaxed_by_dft": {"cubic_cell_side_angstrom": 10.577, "positions_angstrom": {"Hf": [[8.659, 4.592, 4.462], [1.66, 1.9, 4.689], [3.715, 7.365, 6.622], [3.241, 5.274, 9.461], [7.504, 9.281, 0.506], [6.751, 1.254, 8.131], [1.698, 0.176, 7.457], [4.126, 1.024, 10.511], [7.811, 8.0, 3.674], [5.483, 3.085, 3.966], [5.738, 4.796, 6.853], [5.114, 10.31, 5.772], [6.525, 7.761, 8.38], [0.332, 4.602, 2.167], [0.913, 10.218, 0.226], [10.35, 9.829, 3.186], [7.602, 6.118, 1.029]], "O": [[1.379, 5.695, 0.141], [1.398, 9.048, 1.837], [1.779, 0.173, 3.645], [4.987, 0.772, 7.52], [9.287, 4.792, 6.524], [9.06, 8.535, 2.204], [9.424, 5.344, 0.692], [5.332, 0.986, 4.124], [4.956, 3.008, 5.953], [4.711, 2.13, 1.618], [8.951, 9.486, 4.718], [1.563, 4.13, 8.835], [3.203, 9.756, 10.412], [1.19, 2.744, 2.88], [7.624, 0.098, 2.179], [9.426, 9.727, 10.229], [9.669, 3.507, 8.906], [5.408, 8.618, 6.919], [4.963, 4.808, 3.021], [8.123, 2.184, 0.445], [4.106, 9.703, 2.424], [7.198, 10.035, 9.058], [0.95, 8.495, 4.26], [2.503, 8.902, 7.505], [0.736, 0.935, 9.203], [0.297, 7.175, 6.478], [7.833, 7.442, 10.107], [5.564, 8.321, 10.037], [6.22, 9.207, 4.151], [0.119, 4.963, 4.244], [6.778, 4.325, 5.057], [3.258, 7.38, 2.625], [3.511, 6.953, 0.191], [0.384, 0.792, 6.032], [9.626, 1.082, 3.817], [6.978, 2.599, 2.654], [3.427, 2.691, 3.811], [8.385, 8.37, 7.533], [4.718, 5.965, 5.489], [3.199, 3.557, 0.104], [3.089, 0.78, 5.986], [5.653, 10.35, 0.751], [2.465, 4.812, 2.466], [5.768, 2.014, 9.787], [7.897, 5.963, 3.005], [7.131, 3.249, 7.679], [7.281, 6.081, 7.442], [8.831, 6.78, 5.065], [7.111, 0.465, 6.117], [8.887, 1.075, 7.706], [3.673, 8.872, 5.063], [2.385, 6.371, 5.052], [6.447, 4.635, 0.426], [2.09, 3.039, 6.34], [6.584, 7.924, 1.837], [2.995, 1.546, 8.716], [0.616, 6.635, 2.489], [10.26, 0.569, 1.538], [2.254, 1.372, 0.79], [8.87, 2.603, 5.492], [9.244, 3.523, 2.755], [2.382, 6.461, 7.993], [1.077, 8.207, 10.084], [10.129, 6.404, 8.645], [4.888, 6.405, 8.16], [0.158, 9.392, 7.857], [4.246, 4.006, 8.128], [0.444, 3.338, 0.502]], "Ti": [[2.868, 2.955, 2.032], [9.088, 9.908, 8.468], [10.447, 4.924, 9.726], [8.951, 0.689, 5.54], [3.609, 2.513, 7.115], [0.643, 6.719, 4.713], [8.913, 3.19, 7.308], [8.817, 1.789, 2.111], [1.735, 7.218, 1.154], [5.833, 10.456, 2.784], [1.551, 2.606, 9.862], [4.357, 8.582, 0.72], [9.07, 6.663, 6.955], [6.457, 2.866, 0.791], [1.051, 7.71, 8.266], [2.685, 9.146, 3.556], [3.618, 5.826, 3.592]]}}, "run_times": ["melt and quench on the learned potential PET-MAD-S 1.6, 6 runs (102 atoms): 5,687 to 14,822 s each on 4 vCPUs (Intel Xeon).", "r²SCAN+rVV10 relaxation in VASP, 6 runs (102 atoms): 399 to 1,999 s each on 16 vCPUs (AMD EPYC, Intel Xeon).", "r²SCAN response to a field in VASP, 4 runs (102 atoms): 1,159 to 2,016 s each on 16 vCPUs (AMD EPYC, Intel Xeon).", "r²SCAN+rVV10 force constants in VASP, 4 runs (102 atoms): 757 to 1,000 s each on 16 vCPUs (AMD EPYC, Intel Xeon).", "r²SCAN+rVV10 elastic constants in VASP, 6 runs (102 atoms): 985 to 2,666 s each on 16 vCPUs (AMD EPYC, Intel Xeon).", "HSE06 levels in VASP, 4 runs (102 atoms): 201 to 255 s each on 16 vCPUs (AMD EPYC, Intel Xeon).", "r²SCAN optical spectrum in VASP, 4 runs (102 atoms): 689 to 934 s each on 16 vCPUs (AMD EPYC, Intel Xeon)."]}